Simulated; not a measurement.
{"formula": "Na3GdMn3O3(AsO4)3", "space_group": "P6_3/m", "property": "magnetic ordering temperature, exchange couplings and magnons", "method": {"name": "r²SCAN+U (U = 1.7 eV on Mn) fit to collinear orders' energies, with a classical Monte Carlo", "program": "The DFT code and UppASD 6.0.2", "known_error": "On oxides and fluorides with a U it was mostly too low, and came within a quarter of the measured ordering temperature for 7 of 9 in our first test but only 1 of 11 in a second, where it gave 0.1 to 2 times the measured one, and it was far too high for a ferromagnetic iodide."}, "notes": ["The couplings are from the energies of collinear orders, with the relaxed crystal held. 12 runs were made, in cells of up to 100 atoms. The k-meshes have 8 to 16 points.", "The Curie–Weiss temperature is much rougher than an ordering temperature, and can have the wrong sign where couplings compete.", "A coupling's neighbours are the number of such pairs that an atom of its first site has, on average.", "With a U the couplings and magnons may still be too strong. Classical spins order too low, which can hide that in the temperature.", "The remaining notes are on the crystal's structure and ground state.", "In our tests on oxides, the gap in r²SCAN with a U missed measured ones by 0.5 eV on average, and was about as often too wide as too narrow.", "r²SCAN+U can choose the wrong magnetic order, or give one to a crystal that really has none."], "structure": {"cell": {"a": 11.101, "c": 5.994}, "sites": [["Na", "6h", 0.1031, 0.2635, 0.25], ["Gd", "2c", "1/3", "2/3", 0.25], ["Mn", "6g", 0.5, 0, 0], ["As", "6h", 0.3999, 0.2134, 0.25], ["O", "6h", 0.0876, 0.614, 0.25], ["O", "6h", 0.23, 0.1536, 0.25], ["O", "6h", 0.416, 0.0698, 0.25], ["O", "12i", 0.1764, 0.4847, 0.5196]], "relaxed_in": "r²SCAN+U (U = 1.7 eV on Mn)", "starting_structure": "a measured one from the Crystallography Open Database"}, "values": {"curie_temperature_K": 39, "mean_field_temperature_K": 126, "curie_weiss_temperature_K": 72, "model_keeps_the_order": true, "magnon_bandwidth_meV": 34, "spin_wave_stiffness_meV_Å2": 12, "exchange_stiffness_pJ_per_m": 0.28, "mean_spins_with_what_they_induce_μB": {"Gd": 7.0, "Mn": 4.0}, "chief_couplings": [{"pair": "Mn–Mn", "distance_Å": 3.0, "neighbours": 2, "J_meV": 16.1}, {"pair": "Mn–Mn", "distance_Å": 5.55, "neighbours": 4, "J_meV": 0.07}, {"pair": "Mn–Mn", "distance_Å": 5.99, "neighbours": 2, "J_meV": -0.7}, {"pair": "Mn–Mn", "distance_Å": 6.31, "neighbours": 4, "J_meV": 0.35}, {"pair": "Gd–Mn", "distance_Å": 3.54, "neighbours": 6, "J_meV": 0.8}, {"pair": "Gd–Mn", "distance_Å": 5.52, "neighbours": 6, "J_meV": -0.05}]}, "ground_state": {"method": "r²SCAN+U", "program": "dft", "energy_above_hull_meV_per_atom": 0, "magnetic_order": "ferromagnetic"}, "notes_on_the_results": {"notes": ["They are fitted to E = −Σ J e·e over pairs of unit vectors, so a positive J favours parallel spins. There are 7 couplings, out to 6.3 Å, which take in those of longer bonds. Of the couplings, 1 is too small to tell from none, and taken as none. The fit has no separate term for one bond within that reach, at 6.31 Å, so its coupling is either missing or taken in by others. The fit misses the energies by 0.01 meV per spin, where those energies span 26 meV per spin.", "All of one atom's couplings add up to: Gd +4.47, Mn +34.0 meV.", "In the model this order is stable against every small turn, so no spiral, canting or other order lies lower.", "The magnons are from linear spin-wave theory without anisotropy. Their stiffness is the geometric mean of three principal values that run from 6.5 to 40 meV Å².", "With the same couplings, quantum spins that all had one S would have mean-field and Curie–Weiss temperatures (S + 1)/S times as large as these classical ones. But the model's moments differ in size, and if the real spins do too, no such factor holds."]}, "run_times": {"this_property": ["r²SCAN+U single point, 12 runs (spin-polarised): from 13 s (50 atoms, 16 k-points) to 76 s (100 atoms, 2×2×2 k-mesh) on 16 vCPUs (AMD EPYC), summing to 6.5 min.", "UppASD, classical Heisenberg Monte Carlo temperature scan with the model's ground state and spin waves (8 spins and 60 couplings per cell, supercells of some thousands of spins): 27 s on 16 vCPUs (AMD EPYC).", "Together these used 1.9 vCPU-hours."]}}